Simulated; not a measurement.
{"formula": "NaGaCr2O8", "space_group": "C2/m", "property": "Seebeck coefficient against doping and temperature", "of": {"carriers": "electrons"}, "method": {"name": "Boltzmann equation at a constant relaxation time, on HSE06's bands with spin–orbit coupling, as our own script fitted them to its levels and r²SCAN's", "program": "The DFT code and BoltzTraP2 26.3.1", "known_error": "In our only tests with gaps over 1 eV in r²SCAN, on three oxides and TiCoSb, whose gaps reach 2.2 eV, it fell short of all 14 measured coefficients, typically by a third."}, "notes": ["BoltzTraP2 interpolated the bands from 328 k-points that symmetry leaves distinct, and misses further points near the edges by about 1 meV.", "Each mass is that of one parabolic band with as many electrons and the same conductivity or Seebeck coefficient.", "The values without an axis are for grains of all orientations side by side. In so low a symmetry the axes are the conductivity's principal ones, which are found anew at each doping and temperature.", "While one sign of carrier conducts, the coefficient depends on how the relaxation time changes with energy, and not on its length. The second set of values has scattering in proportion to the density of states, which in doped crystals missed measurements by more, nearly always falling short, and sometimes had the wrong sign.", "Doping only moves the Fermi level in the static crystal's bands, which is crude at 10²¹ per cm³. Phonon drag and polarons are left out, and whether the crystal can be so doped or so heated isn't calculated.", "The remaining notes are on the crystal's structure and ground state.", "The gap in r²SCAN is typically 20 to 30% too narrow, by our tests."], "caution": "Some of these results are doubtful; see the notes after them.", "values": {"net_doping_per_cm3": [1e+18, 1e+19, 1e+20, 1e+21], "seebeck_coefficient_microvolt_per_K": {"300 K": [-677, -479, -284, -114], "600 K": [-760, -561, -364, -172], "900 K": [-796, -598, -400, -203]}, "seebeck_coefficient_with_scattering_by_density_of_states_microvolt_per_K": {"300 K": [-618, -420, -228, -73], "600 K": [-714, -515, -319, -138], "900 K": [-762, -563, -366, -174]}, "seebeck_coefficient_by_axis_microvolt_per_K": {"best conducting": {"300 K": [-675, -477, -282, -110], "600 K": [-753, -555, -357, -165], "900 K": [-789, -590, -392, -195]}, "second": {"300 K": [-689, -491, -298, -136], "600 K": [-783, -585, -388, -196], "900 K": [-817, -619, -420, -222]}, "third": {"300 K": [-668, -470, -274, -93], "600 K": [-735, -536, -338, -144], "900 K": [-771, -573, -375, -178]}}, "conductivity_over_relaxation_time_1e18_per_ohm_m_s": {"300 K": [0.011, 0.11, 1.0, 9.5], "600 K": [0.0089, 0.089, 0.89, 8.2], "900 K": [0.0075, 0.075, 0.74, 6.9]}, "conductivity_over_relaxation_time_by_axis_1e18_per_ohm_m_s": {"best conducting": {"300 K": [0.015, 0.15, 1.4, 13], "600 K": [0.012, 0.12, 1.2, 11], "900 K": [0.0096, 0.096, 0.95, 8.8]}, "second": {"300 K": [0.0092, 0.092, 0.91, 9.1], "600 K": [0.0091, 0.091, 0.91, 9.1], "900 K": [0.0085, 0.085, 0.84, 8.3]}, "third": {"300 K": [0.0079, 0.079, 0.78, 6.4], "600 K": [0.0058, 0.058, 0.57, 4.8], "900 K": [0.0043, 0.043, 0.42, 3.7]}}, "fermi_level_above_the_conduction_band_bottom_eV": {"300 K": [-0.14, -0.08, -0.02, 0.07], "600 K": [-0.34, -0.22, -0.1, 0.04], "900 K": [-0.56, -0.38, -0.2, 0.0]}, "conductivity_mass_in_electron_masses": {"300 K": [2.7, 2.7, 2.7, 3.0], "600 K": [3.2, 3.2, 3.2, 3.4], "900 K": [3.8, 3.8, 3.8, 4.1]}, "seebeck_mass_in_electron_masses": {"300 K": [4.2, 4.2, 4.2, 4.2], "600 K": [3.9, 3.9, 3.9, 3.8], "900 K": [3.5, 3.5, 3.5, 3.3]}, "highest_power_factor_over_relaxation_time_1e10_W_per_m_K2_s": {"300 K": 13, "600 K": 24, "900 K": 29}, "doping_at_that_power_factor_per_cm3": {"300 K": 6e+20, "600 K": 1e+21, "900 K": 1e+21}, "seebeck_coefficient_at_that_power_factor_microvolt_per_K": {"300 K": -146, "600 K": -172, "900 K": -203}, "gap_of_these_bands_eV": 3.61}, "structure": {"cell": {"a": 8.435, "b": 5.461, "c": 6.819, "beta": 90.57}, "sites": [["Na", "2a", 0, 0, 0], ["Ga", "2c", 0, 0, 0.5], ["Cr", "4i", 0.3624, 0, 0.7254], ["O", "4i", 0.2295, 0, 0.5501], ["O", "4i", 0.281, 0, 0.934], ["O", "8j", 0.026, 0.2474, 0.294]], "relaxed_in": "r²SCAN", "starting_structure": "a calculated one from the Materials Cloud three-dimensional crystals database, as copied in the data set Massive Atomic Diversity"}, "ground_state": {"method": "r²SCAN", "program": "dft", "energy_above_hull_meV_per_atom": 0, "magnetic_order": "none"}, "notes_on_the_results": {"notes": ["The bands are r²SCAN's, corrected by a fit to HSE06's own levels at 44 k-points. Near the edges the fit misses a point that is left out of it by about 2 meV, on average.", "The bands have a gap of 3.61 eV, against a gap of 2.50 eV in r²SCAN with spin–orbit coupling.", "Within 0.3 eV of their bottom, the conduction bands have minima at a point near k = (1, 0.24, 0) (2 valleys) and at Γ (one valley, 0.27 eV higher). Here k is in the reciprocal axes of the conventional cell. Valleys with a barrier of under 15 meV between them count as one.", "The highest power factor is sought among the dopings of 10¹⁷ to 10²¹ per cm³ that give the coefficient the carriers' own sign, and leave the Fermi level within 0.5 eV of the gap. At 600 and 900 K it is still rising at one of those limits."]}, "run_times": {"this_property": ["r²SCAN+SOC single point with band energies, 5 runs (12 atoms, 60 k-points): from 5 s (bands at 12 k-points) to 18 s (bands at 131 k-points) on 16 vCPUs (AMD EPYC), summing to 59 s.", "Gaussian-process model of a hybrid's correction to the bands, 3 runs: 2 s each on 4 vCPUs (AMD EPYC), summing to 6 s.", "HSE06+SOC single point with band energies, 2 runs (12 atoms, 30 k-points, light settings): 45 s (bands at 14 k-points) and 53 s (bands at 18 k-points) on 16 vCPUs (AMD EPYC).", "BoltzTraP2, band interpolation and Boltzmann transport (12 atoms, 11 bands, 328 irreducible k-points): 4 s on 4 vCPUs (AMD EPYC).", "BoltzTraP2, band interpolation and search for valleys (12 atoms, 11 bands, 328 irreducible k-points): 2 s on 4 vCPUs (AMD EPYC).", "Together these used 43 vCPU-minutes."]}}